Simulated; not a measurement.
{"formula": "LaNiPd2Ga4", "space_group": "R-3m", "property": "optical response and colour of a metal", "method": {"name": "r²SCAN", "program": "dft", "known_error": "In our tests on 21 metals, its reflectance near 633 nm missed the measured one by 4 percentage points in the median, but by 19 to 28 in copper, TiN and AuAl₂, and in an earlier test by 38 in VN."}, "notes": ["The spectrum is that of independent particles, without local fields or spin–orbit coupling. The free electrons' damping isn't calculated, but taken as 0.1 eV. The transitions between bands are smeared by 0.1 eV, and their lifetimes, which would smooth peaks and dips, are left out.", "A reflectance is a flat surface's at normal incidence, and the colour is that of its mirror reflection in daylight. They and ε are means over polarisations. The film is free-standing and has that mean ε, and the sunlight is AM1.5G. The sphere is far smaller than the wavelength, and a value for a range is a mean over photon energy.", "r²SCAN misplaces the f levels of La, so the transitions from or to them are unreliable.", "The lowest plasmon is taken as the first energy at which ε₁ rises through zero with an ε₂ under 2, or under 5 if that zero is sharp. The strongest peak of energy loss can lie far higher. Over 8 eV ε₁ often grazes zero, so the plasmon can be many eV wide, and another zero could have counted. Its energy hasn't been tested against measurement."], "values": {"unscreened_plasma_energy_of_free_electrons_eV": 4.91, "least_unscreened_plasma_energy_over_polarisations_eV": 2.96, "polarisation_of_plasmon_and_onset": "across c", "lowest_plasmon_eV": 13.76, "interband_onset_eV": null, "reflectance_percent": {"450 nm": 49, "550 nm": 50, "633 nm": 50, "650 nm": 50}, "permittivity_at_633_nm": {"ε1": -0.98, "ε2": 15}, "interband_ε2": {"0.5 eV": 71, "0.75 eV": 47, "1 eV": 25, "1.25 eV": 17, "1.5 eV": 15, "2 eV": 15, "3 eV": 11, "5 eV": 6.8}, "plasmonic_quality_−ε1/ε2_at_633_nm": 0.07, "colour_CIELAB": {"L*": 76, "a*": 1, "b*": 1, "C*": 1}, "sunlight_absorbed_by_an_opaque_piece_percent": 40, "daylight_through_a_10_nm_film_percent": 31, "width_of_hyperbolic_range_eV": 0.0, "absorption_of_a_small_sphere_in_water_um2_per_um3": {"400 to 700 nm": 20, "700 to 1350 nm": 6.8}, "mean_interband_ε2_from_800_to_2500_nm": 32}, "structure": {"cell": {"a": 4.233, "c": 26.897}, "sites": [["La", "3a", 0, 0, 0], ["Ni", "3b", 0, 0, 0.5], ["Pd", "6c", 0, 0, 0.2332], ["Ga", "6c", 0, 0, 0.1359], ["Ga", "6c", 0, 0, 0.4066]], "relaxed_in": "r²SCAN", "starting_structure": "a calculated one from the Alexandria database"}, "ground_state": {"method": "r²SCAN", "program": "dft", "energy_above_hull_meV_per_atom": 94, "magnetic_order": "none"}, "notes_on_the_results": {"notes": ["The free electrons' plasma energy is 4.91 eV (5.6 across c and 3.0 along c). The plasmon is given for light polarised across c, where the crystal conducts best. That polarisation's ε₁ first rises through zero at 3.67 eV, but with an ε₂ of 9.0 that is too damped to count as a plasmon. The lowest zero that is sharp, or has little loss, is the plasmon at 13.76 eV.", "Up to 8 eV, the mean ε₂ of the transitions between bands has a local peak of 8.7 at 6.4 eV. For light polarised across c, the ε₂ of the transitions between bands is already over 1 at 0.3 eV, the lowest energy that is looked at, so no onset is given. A clear window, in which it stays under 1 just above the plasmon, is looked for only where the plasmon lies under 5 eV.", "At 633 nm, depending on the polarisation, it reflects 51% across c and 49% along c, a contrast of 2 points.", "The absorption of a small sphere of it in water has no strong, clear peak between 0.5 and 5 eV, but rises to 65 μm² per μm³ by 5 eV. The sphere's plasmon needs ε₁ near −3.5 and a small ε₂.", "From 3.81 eV to 4.98 eV, ε₁ is negative for one polarisation and positive for another, and that is the widest of several such stretches. But to count as hyperbolic it has to be larger in size than ε₂ in both, and no such range is 0.05 eV wide. Within that stretch it comes nearest at 4.47 eV, where ε is −1.5 + 7.5i across c and 1.8 + 8.8i along c."]}, "run_times": {"this_property": ["r²SCAN single point with independent-particle optics (8 atoms, 400 k-points, 129 bands, k·p interpolation between the k-points): 2.1 min on 4 vCPUs (Intel Xeon)."]}}